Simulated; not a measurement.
{"formula": "Cu2HgGeS4", "space_group": "Pmn2_1", "property": "self-trapping of a carrier as a small polaron", "of": {"carrier": "electron"}, "method": {"name": "r²SCAN supercell at one k-point, searched from several distortions in PBEsol, with the carrier's self-interaction avoided by taking its energy from an orbital of the distorted, neutral cell and its forces from a run with a twentieth of it", "program": "VASP 6.6.1, with our DFT code for the permittivities", "known_error": "In 34 cases in oxides and halides, of which only three were free holes, it agreed with measurement on whether a carrier traps itself."}, "notes": ["A starting distortion around a single atom was calculated for Hg, Cu and Ge, and for no other element.", "Only a few of the crystal's bonds and sites were distorted, so a trap elsewhere isn't ruled out.", "The values leave out spin–orbit coupling.", "The remaining notes are on the crystal's structure and ground state.", "r²SCAN puts Cu's and Ag's filled d levels too high, so such a compound's gap is typically 0.6 to 1.1 eV too narrow, and can close."], "caution": "Some of these results are doubtful; see the notes after them.", "values": {"trapping_energy_eV": 0.0}, "structure": {"cell": {"a": 7.704, "b": 6.544, "c": 6.316}, "sites": [["Cu", "4b", 0.2495, 0.1698, 0], ["Hg", "2a", 0, 0.3448, 0.4947], ["Ge", "2a", 0, 0.6776, 0.0033], ["S", "2a", 0, 0.3432, 0.091], ["S", "2a", 0, 0.7088, 0.6479], ["S", "4b", 0.2297, 0.8446, 0.1382]], "relaxed_in": "r²SCAN", "starting_structure": "a calculated one from the Materials Project"}, "ground_state": {"method": "r²SCAN", "program": "our DFT code", "energy_above_hull_meV_per_atom": 1, "magnetic_order": "none"}, "notes_on_the_results": {"notes": ["The supercell has 64 atoms, and its images lie 11.9 Å apart. In that cell, at one mean-value k-point, away from Γ, VASP relaxed three starting distortions with PBEsol, in which none bound the electron, and then the likeliest of them with r²SCAN. In r²SCAN, at that k-point, the undistorted cell's lowest empty orbital is 38% on S, 33% on Hg, 17% on Ge and 13% on Cu, counting only what lies within spheres about the atoms, which would miss much of it if it is s-like.", "No self-trapped electron was found. From the likeliest starting structure it spread too far to count as localised in both functionals, even when the forces that it exerts on the atoms were artificially increased. So the trapping energy is given as 0. A large polaron, wider than the cell, isn't ruled out.", "Another form of this crystal is 2 meV per atom lower, so this one may be unstable to a distortion that this supercell can't hold."]}, "run_times": {"this_property": ["Our DFT code, r²SCAN single point (16 atoms, 36 k-points): 14 s on 4 vCPUs (AMD EPYC).", "Our DFT code, r²SCAN DFPT permittivity and Born charges with their ground state (16 atoms, 36 k-points): 5.1 min on 16 vCPUs (AMD EPYC).", "Our DFT code, r²SCAN DFPT Γ-point phonons with their ground state (16 atoms, 36 k-points): 39 min on 16 vCPUs (AMD EPYC).", "pydefect, finite-size charge corrections: 2 s on 4 vCPUs (AMD EPYC)."]}}